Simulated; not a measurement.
{"formula": "FeTi(PO4)2", "space_group": "P1", "property": "electric field gradients and quadrupole couplings", "method": {"name": "r²SCAN+U (U = 2.5 eV on Fe and 1.4 eV on Ti)", "program": "dft", "known_error": "In our tests on 74 crystals, none a known magnet or with a U, 83 quadrupole couplings lay typically 10% from the measured ones, but small ones can be far off, and in four salts with nearly degenerate d orbitals Fe's Mössbauer splittings were mostly 1.6 to 3 times too large."}, "notes": ["The gradients are for atoms at rest. Vzz is the tensor's principal value of largest size. A coupling is the size of eQVzz/h, for the isotope's tabulated quadrupole moment Q (Stone, IAEA, INDC(NDS)-0833, 2021). A site's number counts its element's sites in the structure's order.", "The gradients are those of the magnetic state, whose order, uneven filling of the orbitals or slight distortion can give a site a gradient or an asymmetry that the structure's symmetry forbids. Where it makes a site's atoms differ, the largest is given. An NQR line leaves out the hyperfine field of that order, which would split it.", "The remaining notes are on the crystal's structure and ground state.", "In our tests on oxides, the gap in r²SCAN with a U missed measured ones by 0.5 eV on average, and was about as often too wide as too narrow.", "r²SCAN+U can choose the wrong magnetic order, or give one to a crystal that really has none.", "With a U, an order of the d orbitals can distort a crystal far more than it really does."], "caution": "Some of these results are doubtful; see the notes after them.", "structure": {"cell": {"a": 8.417, "b": 8.503, "c": 8.504, "alpha": 60.89, "beta": 61.22, "gamma": 61.18}, "sites": [["Fe", "1a", 0, 0, 0], ["Fe", "1a", 0.1384, 0.1376, 0.141], ["Fe", "1a", 0.4967, 0.4968, 0.497], ["Ti", "1a", 0.3497, 0.3487, 0.3492], ["Ti", "1a", 0.6394, 0.6409, 0.6428], ["Ti", "1a", 0.8539, 0.8535, 0.8535], ["P", "1a", 0.0409, 0.7401, 0.459], ["P", "1a", 0.2412, 0.5411, 0.9489], ["P", "1a", 0.455, 0.04, 0.7404], ["P", "1a", 0.5419, 0.9485, 0.2426], ["P", "1a", 0.7401, 0.456, 0.0422], ["P", "1a", 0.9451, 0.2434, 0.5411], ["O", "1a", 0.0373, 0.8978, 0.2709], ["O", "1a", 0.0811, 0.7373, 0.941], ["O", "1a", 0.1118, 0.309, 0.4912], ["O", "1a", 0.1818, 0.3898, 0.9739], ["O", "1a", 0.239, 0.5818, 0.4427], ["O", "1a", 0.2631, 0.0394, 0.8955], ["O", "1a", 0.3059, 0.4916, 0.1149], ["O", "1a", 0.3911, 0.9713, 0.1819], ["O", "1a", 0.4021, 0.5736, 0.7535], ["O", "1a", 0.4405, 0.2347, 0.5798], ["O", "1a", 0.4893, 0.1152, 0.3063], ["O", "1a", 0.5188, 0.8849, 0.6592], ["O", "1a", 0.5711, 0.7548, 0.4057], ["O", "1a", 0.5798, 0.4393, 0.2375], ["O", "1a", 0.6157, 0.9985, 0.8077], ["O", "1a", 0.658, 0.5162, 0.8872], ["O", "1a", 0.7393, 0.9426, 0.0831], ["O", "1a", 0.7481, 0.4047, 0.5715], ["O", "1a", 0.8031, 0.6196, 0.999], ["O", "1a", 0.8872, 0.6544, 0.5219], ["O", "1a", 0.8969, 0.2665, 0.0446], ["O", "1a", 0.9399, 0.0824, 0.7365], ["O", "1a", 0.9692, 0.185, 0.3904], ["O", "1a", 0.9976, 0.8044, 0.6209]], "relaxed_in": "r²SCAN+U (U = 2.5 eV on Fe and 1.4 eV on Ti)", "starting_structure": "a calculated one from the Materials Project"}, "values": {"sites": {"Fe1": {"Vzz_1e21_V_per_m2": 20.4, "asymmetry": 0.17}, "Fe2": {"Vzz_1e21_V_per_m2": -16.5, "asymmetry": 0.64}, "Fe3": {"Vzz_1e21_V_per_m2": 21.4, "asymmetry": 0.34}, "Ti1": {"Vzz_1e21_V_per_m2": 1.32, "asymmetry": 0.28, "Vzz_axis": "towards a neighbouring O", "isotope": "49Ti", "quadrupole_coupling_size_MHz": 7.89, "highest_NQR_line_MHz": 1.68}, "Ti2": {"Vzz_1e21_V_per_m2": 0.95, "asymmetry": 0.68, "Vzz_axis": "at 27° to its shortest bond (to O)", "isotope": "49Ti", "quadrupole_coupling_size_MHz": 5.66, "highest_NQR_line_MHz": 1.15}, "Ti3": {"Vzz_1e21_V_per_m2": 1.0, "asymmetry": 0.59, "Vzz_axis": "towards a neighbouring O", "isotope": "49Ti", "quadrupole_coupling_size_MHz": 5.99, "highest_NQR_line_MHz": 1.24}, "P1": {"Vzz_1e21_V_per_m2": -2.59, "asymmetry": 0.67}, "P2": {"Vzz_1e21_V_per_m2": -3.41, "asymmetry": 0.25}, "P3": {"Vzz_1e21_V_per_m2": -2.15, "asymmetry": 0.88}, "P4": {"Vzz_1e21_V_per_m2": -3.22, "asymmetry": 0.31}, "P5": {"Vzz_1e21_V_per_m2": -2.53, "asymmetry": 0.71}, "P6": {"Vzz_1e21_V_per_m2": -3.45, "asymmetry": 0.14}, "O1": {"Vzz_1e21_V_per_m2": 9.76, "asymmetry": 0.36, "isotope": "17O", "quadrupole_coupling_size_MHz": 6.04, "highest_NQR_line_MHz": 1.77}, "O2": {"Vzz_1e21_V_per_m2": 9.33, "asymmetry": 0.6, "isotope": "17O", "quadrupole_coupling_size_MHz": 5.78, "highest_NQR_line_MHz": 1.63}, "O3": {"Vzz_1e21_V_per_m2": 9.87, "asymmetry": 0.03, "isotope": "17O", "quadrupole_coupling_size_MHz": 6.11, "highest_NQR_line_MHz": 1.83}, "O4": {"Vzz_1e21_V_per_m2": 8.91, "asymmetry": 0.14, "isotope": "17O", "quadrupole_coupling_size_MHz": 5.51, "highest_NQR_line_MHz": 1.65}, "O5": {"Vzz_1e21_V_per_m2": 9.42, "asymmetry": 0.76, "isotope": "17O", "quadrupole_coupling_size_MHz": 5.83, "highest_NQR_line_MHz": 1.6}, "O6": {"Vzz_1e21_V_per_m2": 9.94, "asymmetry": 0.39, "isotope": "17O", "quadrupole_coupling_size_MHz": 6.15, "highest_NQR_line_MHz": 1.8}, "O7": {"Vzz_1e21_V_per_m2": 9.85, "asymmetry": 0.06, "isotope": "17O", "quadrupole_coupling_size_MHz": 6.1, "highest_NQR_line_MHz": 1.83}, "O8": {"Vzz_1e21_V_per_m2": 9.03, "asymmetry": 0.16, "isotope": "17O", "quadrupole_coupling_size_MHz": 5.59, "highest_NQR_line_MHz": 1.67}, "O9": {"Vzz_1e21_V_per_m2": 9.53, "asymmetry": 0.52, "isotope": "17O", "quadrupole_coupling_size_MHz": 5.9, "highest_NQR_line_MHz": 1.69}, "O10": {"Vzz_1e21_V_per_m2": 9.39, "asymmetry": 0.68, "isotope": "17O", "quadrupole_coupling_size_MHz": 5.81, "highest_NQR_line_MHz": 1.62}, "O11": {"Vzz_1e21_V_per_m2": 9.97, "asymmetry": 0.05, "isotope": "17O", "quadrupole_coupling_size_MHz": 6.17, "highest_NQR_line_MHz": 1.85}, "O12": {"Vzz_1e21_V_per_m2": 9.55, "asymmetry": 0.06, "isotope": "17O", "quadrupole_coupling_size_MHz": 5.91, "highest_NQR_line_MHz": 1.77}, "O13": {"Vzz_1e21_V_per_m2": 9.61, "asymmetry": 0.52, "isotope": "17O", "quadrupole_coupling_size_MHz": 5.95, "highest_NQR_line_MHz": 1.7}, "O14": {"Vzz_1e21_V_per_m2": 9.38, "asymmetry": 0.69, "isotope": "17O", "quadrupole_coupling_size_MHz": 5.81, "highest_NQR_line_MHz": 1.62}, "O15": {"Vzz_1e21_V_per_m2": 9.94, "asymmetry": 0.08, "isotope": "17O", "quadrupole_coupling_size_MHz": 6.15, "highest_NQR_line_MHz": 1.84}, "O16": {"Vzz_1e21_V_per_m2": 9.49, "asymmetry": 0.08, "isotope": "17O", "quadrupole_coupling_size_MHz": 5.87, "highest_NQR_line_MHz": 1.76}, "O17": {"Vzz_1e21_V_per_m2": 9.44, "asymmetry": 0.66, "isotope": "17O", "quadrupole_coupling_size_MHz": 5.84, "highest_NQR_line_MHz": 1.63}, "O18": {"Vzz_1e21_V_per_m2": 9.59, "asymmetry": 0.6, "isotope": "17O", "quadrupole_coupling_size_MHz": 5.94, "highest_NQR_line_MHz": 1.68}, "O19": {"Vzz_1e21_V_per_m2": 9.96, "asymmetry": 0.11, "isotope": "17O", "quadrupole_coupling_size_MHz": 6.17, "highest_NQR_line_MHz": 1.85}, "O20": {"Vzz_1e21_V_per_m2": 9.48, "asymmetry": 0.06, "isotope": "17O", "quadrupole_coupling_size_MHz": 5.87, "highest_NQR_line_MHz": 1.76}, "O21": {"Vzz_1e21_V_per_m2": 9.82, "asymmetry": 0.39, "isotope": "17O", "quadrupole_coupling_size_MHz": 6.08, "highest_NQR_line_MHz": 1.77}, "O22": {"Vzz_1e21_V_per_m2": 9.37, "asymmetry": 0.59, "isotope": "17O", "quadrupole_coupling_size_MHz": 5.8, "highest_NQR_line_MHz": 1.64}, "O23": {"Vzz_1e21_V_per_m2": 8.81, "asymmetry": 0.14, "isotope": "17O", "quadrupole_coupling_size_MHz": 5.45, "highest_NQR_line_MHz": 1.63}, "O24": {"Vzz_1e21_V_per_m2": 9.98, "asymmetry": 0.11, "isotope": "17O", "quadrupole_coupling_size_MHz": 6.18, "highest_NQR_line_MHz": 1.85}}}, "ground_state": {"method": "r²SCAN+U", "program": "dft", "energy_above_hull_meV_per_atom": 19, "magnetic_order": "antiferromagnetic"}, "notes_on_the_results": {"notes": ["Where the asymmetry is near 1, Vzz's sign and axis say little.", "The remaining notes are on the crystal's structure and ground state.", "The crystal's structure is within 0.1 Å of space group R3.", "The crystal's relaxation began in space group R3 with 36 atoms in the primitive cell, and didn't keep that symmetry.", "The electrons with a U may settle in several states, and this is the lowest that a search found in this cell."]}, "run_times": {"this_property": ["r²SCAN+U single point with electric field gradients (72 atoms, 72 k-points, spin-polarised): 24 min on 16 vCPUs (AMD EPYC)."]}}